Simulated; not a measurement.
{"material": "monolayer MoSSe (Se side down) on CoSi₂(111)", "family": "contacts to monolayer semiconductors", "design": {"channel": "Se-down-MoSSe", "contact": "CoSi2", "face": null}, "system": "monolayer MoSSe (Se side down) on CoSi₂(111)", "channel": "MoSSe (Se side down)", "contact": "CoSi₂", "contact_structure": "fluorite", "contact_face": "(111)", "method": "One unstrained sheet on a slab of the contact, relaxed in r²SCAN+rVV10 by our DFT code, with 0.1 eV of Gaussian smearing, from a structure that the learned potential PET-MAD had chosen and relaxed. The free sheet's HSE06 band edges, with spin–orbit shifts from r²SCAN in VASP, are placed by the electrostatic potential at the sheet's innermost atoms. The values are the cells' weighted mean.", "check_against_measurements": {"summary": "Against published spectra of 18 monolayers on clean conductors (such as those of Bruix et al.), hole barriers were 0.20 eV off (root mean square, and 0.64 at worst), and the change from one channel to another 0.13 eV off, while three monolayer transistors' electron barriers (Xing et al. and Liu et al.) were 0.16 to 0.63 eV under the calculated ones. The change from one contact to another is much less sure: in those spectra it was 0.23 eV off, no better than predicting no change (0.20), and in devices, mostly of thicker flakes that were calculated as one sheet, it was 0.34 eV off against 0.42, a gain that rests on one laboratory's series, with only 5 of 14 large calculated changes measured at half their size or more. One more measured contact gave no result, as its relaxation didn't settle. A later comparison, with one spectrum each of MoSSe, WSSe, PtTe₂, phosphorene, arsenene and PbI₂ (such as that of Sakano et al.), was worse: their hole barriers were 0.38 eV off (0.73 for phosphorene), and a change of channel 0.41 eV, against 0.73 for predicting none. Beyond those, only the dichalcogenides of Mo and W, PtSe₂, InSe and GaSe were compared. The other properties, the metallic compounds and most of the other contacts weren't.", "properties": {"electron barrier": {"bar": "missed, with an error of 0.23 eV in a change of contact in spectra, against 0.20 for predicting no change, though it met the bar in devices and, over all the spectra, for a change of channel", "least_change_taken_as_resolved": "0.45 eV"}, "hole barrier": {"bar": "missed, with an error of 0.23 eV in a change of contact in spectra, against 0.20 for predicting no change, though it met the bar in devices and, over all the spectra, for a change of channel", "least_change_taken_as_resolved": "0.45 eV"}}, "failed": {"a barrier's change between two contacts, against spectra": "an error in a change of 0.23 eV, against a bar of 0.40 and 0.20 for predicting no change, though it beat that against devices"}}, "limits": "This is an ideal, clean and static contact to an undoped sheet, unlike a metal that is evaporated straight onto one. The free sheet's edges are moved rigidly, which leaves out the contact's screening of the gap and the mixing of their states. Barriers read from transistors can be far lower. Only pure Fe, Co and Ni have spin, and no charge density wave is looked for, though a contact's free top layer can relax into one. The sheet can shift one thin slab's work function by up to about 0.3 eV.", "notes": ["its edges are moved with the potential at its middle, so once carriers enter a band that lies on one side, the barriers can be off by about 0.3 eV"], "definitions": "The electron barrier is the sheet's conduction edge less the Fermi level, and the hole barrier the Fermi level less its valence edge. The spacing is between the two facing planes of atoms. The work of separation parts the two without letting either relax.", "free_sheet": {"structure": "Janus 2H", "lattice_A": [3.237, 3.237], "ionisation_energy_eV": 5.588, "electron_affinity_eV": 3.641}, "values": {"electron_barrier_eV": 1.366, "hole_barrier_eV": 0.581, "work_function_of_slab_underside_eV": 5.28, "vacuum_level_change_on_adding_sheet_eV": 0.471, "rigid_work_of_separation_J_per_m2": 0.394, "spacing_between_outer_planes_A": 3.118}, "cells": [{"contact_thickness": "9 planes", "contact_strains": [-0.004, -0.004], "area_A2": 36.29, "weight": 0.5, "values": {"electron_barrier_eV": 1.4, "hole_barrier_eV": 0.547, "work_function_of_slab_underside_eV": 5.334, "vacuum_level_change_on_adding_sheet_eV": 0.452, "rigid_work_of_separation_J_per_m2": 0.391, "spacing_between_outer_planes_A": 3.106}, "largest_force_eV_per_A": 0.035, "structure_from_learned_potential": {"cell_A": [[6.473, 0.0, 0.0], [-3.237, 5.606, 0.0], [0.0, 0.0, 28.171]], "symbols": ["Mo", "S", "Se", "Mo", "S", "Se", "Mo", "S", "Se", "Mo", "S", "Se", "Si", "Si", "Si", "Co", "Co", "Co", "Si", "Si", "Si", "Si", "Si", "Si", "Co", "Co", "Co", "Si", "Si", "Si", "Si", "Si", "Si", "Co", "Co", "Co", "Si", "Si", "Si"], "positions_A": [[-0.236, 0.707, 19.638], [-0.234, 2.576, 21.169], [-0.228, 2.578, 17.956], [-1.85, 3.51, 19.637], [-1.854, 5.379, 21.17], [-1.854, 5.38, 17.958], [3.002, 0.706, 19.638], [3.002, 2.577, 21.168], [3.005, 2.575, 17.954], [1.384, 3.513, 19.637], [1.382, 5.38, 21.171], [1.383, 5.381, 17.952], [-0.001, -0.005, 14.447], [3.238, 1.864, 14.447], [0.002, 3.733, 14.448], [2.158, 3.73, 13.821], [-1.076, 5.6, 13.823], [-1.08, 1.861, 13.821], [1.078, 1.862, 13.036], [-2.157, 3.731, 13.036], [1.08, 5.598, 13.032], [2.158, 3.737, 11.524], [-1.079, 5.606, 11.524], [5.394, 1.869, 11.524], [1.079, 1.869, 10.733], [-2.158, 3.737, 10.733], [1.079, 5.606, 10.733], [0.0, 0.0, 9.936], [3.237, 1.869, 9.936], [0.0, 3.737, 9.936], [1.079, 1.869, 8.423], [4.316, 3.737, 8.423], [4.316, 0.0, 8.423], [0.0, 0.0, 7.627], [3.237, 1.869, 7.627], [0.0, 3.737, 7.627], [2.158, 3.737, 7.0], [-1.079, 5.606, 7.0], [5.394, 1.869, 7.0]]}, "structure_after_dft": {"cell_A": [[6.473, 0.0, 0.0], [-3.237, 5.606, 0.0], [0.0, 0.0, 28.171]], "symbols": ["Mo", "S", "Se", "Mo", "S", "Se", "Mo", "S", "Se", "Mo", "S", "Se", "Si", "Si", "Si", "Co", "Co", "Co", "Si", "Si", "Si", "Si", "Si", "Si", "Co", "Co", "Co", "Si", "Si", "Si", "Si", "Si", "Si", "Co", "Co", "Co", "Si", "Si", "Si"], "positions_A": [[-0.226, 0.709, 19.393], [-0.22, 2.58, 20.914], [-0.214, 2.58, 17.698], [-1.837, 3.511, 19.389], [-1.843, 5.378, 20.915], [-1.846, 5.381, 17.701], [3.012, 0.707, 19.392], [3.016, 2.578, 20.912], [3.016, 2.572, 17.698], [1.398, 3.516, 19.389], [1.394, 5.382, 20.916], [1.393, 5.384, 17.689], [-0.014, -0.006, 14.581], [3.236, 1.872, 14.601], [0.007, 3.738, 14.588], [2.154, 3.734, 13.909], [-1.078, 5.608, 13.931], [-1.085, 1.867, 13.922], [1.076, 1.866, 13.149], [-2.158, 3.739, 13.151], [1.075, 5.606, 13.14], [2.158, 3.737, 11.637], [-1.079, 5.606, 11.637], [5.394, 1.869, 11.637], [1.079, 1.869, 10.847], [-2.158, 3.737, 10.847], [1.079, 5.606, 10.847], [0.0, 0.0, 10.049], [3.237, 1.869, 10.049], [0.0, 3.737, 10.049], [1.079, 1.869, 8.547], [4.316, 3.737, 8.547], [4.316, 0.0, 8.547], [0.0, 0.0, 7.762], [3.237, 1.869, 7.762], [0.0, 3.737, 7.762], [2.158, 3.737, 7.092], [-1.079, 5.606, 7.092], [5.394, 1.869, 7.092]]}}, {"contact_thickness": "12 planes", "contact_strains": [-0.004, -0.004], "area_A2": 36.29, "weight": 0.5, "values": {"electron_barrier_eV": 1.333, "hole_barrier_eV": 0.614, "work_function_of_slab_underside_eV": 5.225, "vacuum_level_change_on_adding_sheet_eV": 0.491, "rigid_work_of_separation_J_per_m2": 0.397, "spacing_between_outer_planes_A": 3.129}, "largest_force_eV_per_A": 0.033, "structure_from_learned_potential": {"cell_A": [[6.473, 0.0, 0.0], [-3.237, 5.606, 0.0], [0.0, 0.0, 31.253]], "symbols": ["Mo", "S", "Se", "Mo", "S", "Se", "Mo", "S", "Se", "Mo", "S", "Se", "Si", "Si", "Si", "Co", "Co", "Co", "Si", "Si", "Si", "Si", "Si", "Si", "Co", "Co", "Co", "Si", "Si", "Si", "Si", "Si", "Si", "Co", "Co", "Co", "Si", "Si", "Si", "Si", "Si", "Si", "Co", "Co", "Co", "Si", "Si", "Si"], "positions_A": [[-0.24, 0.709, 22.721], [-0.238, 2.579, 24.252], [-0.232, 2.58, 21.038], [-1.855, 3.513, 22.72], [-1.858, 5.381, 24.252], [-1.858, 5.383, 21.04], [2.999, 0.709, 22.721], [2.998, 2.579, 24.25], [3.001, 2.578, 21.037], [1.38, 3.516, 22.72], [1.378, 5.382, 24.253], [1.379, 5.384, 21.035], [-0.001, -0.005, 17.52], [3.237, 1.864, 17.521], [0.001, 3.733, 17.522], [2.158, 3.73, 16.895], [-1.076, 5.6, 16.897], [-1.081, 1.86, 16.896], [1.078, 1.862, 16.112], [-2.157, 3.731, 16.112], [1.079, 5.598, 16.108], [2.158, 3.737, 14.599], [-1.079, 5.606, 14.599], [5.394, 1.869, 14.599], [1.079, 1.869, 13.815], [-2.158, 3.737, 13.815], [1.079, 5.606, 13.815], [0.0, 0.0, 13.03], [3.237, 1.869, 13.03], [0.0, 3.737, 13.03], [1.079, 1.869, 11.511], [4.316, 3.737, 11.511], [4.316, 0.0, 11.511], [0.0, 0.0, 10.726], [3.237, 1.869, 10.726], [0.0, 3.737, 10.726], [2.158, 3.737, 9.935], [-1.079, 5.606, 9.935], [5.394, 1.869, 9.935], [0.0, 0.0, 8.422], [3.237, 1.869, 8.422], [0.0, 3.737, 8.422], [2.158, 3.737, 7.628], [-1.079, 5.606, 7.628], [5.394, 1.869, 7.628], [1.079, 1.869, 7.0], [4.316, 3.737, 7.0], [4.316, 0.0, 7.0]]}, "structure_after_dft": {"cell_A": [[6.473, 0.0, 0.0], [-3.237, 5.606, 0.0], [0.0, 0.0, 31.253]], "symbols": ["Mo", "S", "Se", "Mo", "S", "Se", "Mo", "S", "Se", "Mo", "S", "Se", "Si", "Si", "Si", "Co", "Co", "Co", "Si", "Si", "Si", "Si", "Si", "Si", "Co", "Co", "Co", "Si", "Si", "Si", "Si", "Si", "Si", "Co", "Co", "Co", "Si", "Si", "Si", "Si", "Si", "Si", "Co", "Co", "Co", "Si", "Si", "Si"], "positions_A": [[-0.234, 0.714, 22.455], [-0.228, 2.585, 23.976], [-0.222, 2.586, 20.76], [-1.846, 3.516, 22.451], [-1.852, 5.383, 23.977], [-1.856, 5.386, 20.764], [3.004, 0.712, 22.454], [3.008, 2.583, 23.974], [3.008, 2.576, 20.76], [1.391, 3.521, 22.452], [1.386, 5.387, 23.978], [1.384, 5.39, 20.751], [-0.011, -0.005, 17.621], [3.236, 1.872, 17.641], [0.007, 3.738, 17.628], [2.154, 3.736, 16.944], [-1.076, 5.609, 16.96], [-1.084, 1.867, 16.953], [1.077, 1.867, 16.196], [-2.158, 3.738, 16.199], [1.077, 5.606, 16.187], [2.158, 3.737, 14.669], [-1.079, 5.606, 14.669], [5.394, 1.869, 14.669], [1.079, 1.869, 13.889], [-2.158, 3.737, 13.889], [1.079, 5.606, 13.889], [0.0, 0.0, 13.138], [3.237, 1.869, 13.138], [0.0, 3.737, 13.138], [1.079, 1.869, 11.59], [4.316, 3.737, 11.59], [4.316, 0.0, 11.59], [0.0, 0.0, 10.839], [3.237, 1.869, 10.839], [0.0, 3.737, 10.839], [2.158, 3.737, 10.05], [-1.079, 5.606, 10.05], [5.394, 1.869, 10.05], [0.0, 0.0, 8.534], [3.237, 1.869, 8.534], [0.0, 3.737, 8.534], [2.158, 3.737, 7.764], [-1.079, 5.606, 7.764], [5.394, 1.869, 7.764], [1.079, 1.869, 7.088], [4.316, 3.737, 7.088], [4.316, 0.0, 7.088]]}}], "notes_on_the_results": {"notes": ["the sheet is polar, so its ionisation energy and affinity are those of the side that faces the contact; on the free sheet's far side the vacuum level differs from that side's by +0.74 eV, in r²SCAN"]}, "run_times": ["starting structure from the learned potential PET-MAD, 2 runs (39 to 48 atoms): 23 to 24 s each on 16 vCPUs (AMD EPYC).", "r²SCAN+rVV10 relaxation in our DFT code, 2 runs (39 to 48 atoms): 210 to 284 s each on 16 vCPUs (AMD EPYC).", "r²SCAN+rVV10 single point in our DFT code, 2 runs (39 to 48 atoms): 113 to 134 s each on 16 vCPUs (AMD EPYC).", "r²SCAN+rVV10 single points on the whole and its two parts in our DFT code, 2 runs (39 to 48 atoms): 100 to 113 s each on 16 vCPUs (AMD EPYC)."]}